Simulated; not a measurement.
{"formula": "RhPtAl", "space_group": "Pnma", "property": "relaxed structure and formation energy", "method": {"name": "r²SCAN", "program": "our DFT code", "known_error": "On alloys and other crystals with few anions or none in our tests, it missed measured formation enthalpies by 0.05 eV per atom and volumes by 1.5% on average. Its competing phases and elements may have used any of our builds. Put on one zero, their energies agreed within 0.13 meV per atom in nine of ten, but about one magnetic run in fifty ended in another state."}, "notes": ["A learned potential took the relaxation's first steps, and DFT finished it. No distortion of lower symmetry was looked for, except any that an order of spins or orbitals brings, so the crystal may be unstable against one.", "The values with spin–orbit coupling rest on a further run, with no atom moved and the spins started along c. All the others leave it out. In our tests on six compounds, our DFT code and VASP differed by 0.01 eV per atom on average in the coupling's effect on the formation energy.", "The hull is built from a list of measured and predicted phases of these elements, in the same method. Most of those were relaxed by a learned potential and then loosely by DFT, which in a few left the potential's cell as it was.", "In our tests the cohesive energies of 22 transition metals missed by 0.4 eV per atom on average, and a compound carries its elements' errors in proportion.", "The states at the Fermi level are averaged over about 0.1 eV.", "The formation energy is relative to fcc Rh, fcc Pt and fcc Al.", "Our list of phases has no other structure of this formula, so none was compared."], "caution": "Some of these results are doubtful; see the notes after them.", "structure": {"cell": {"a": 5.332, "b": 4.051, "c": 7.79}, "sites": [["Rh", "4c", 0.0407, 0.25, 0.2185], ["Pt", "4c", 0.1691, 0.25, 0.5675], ["Al", "4c", 0.1837, 0.25, 0.8974]], "relaxed_in": "r²SCAN", "before_relaxation": {"source": "a guess, made by putting other elements into another crystal's structure, and relaxing or resizing it with learned potentials", "space_group": "Pnma", "cell": {"a": 5.337, "b": 4.055, "c": 7.778}, "sites": [["Rh", "4c", 0.0388, 0.25, 0.2172], ["Pt", "4c", 0.1719, 0.25, 0.5671], ["Al", "4c", 0.1897, 0.25, 0.8962]]}}, "values": {"formation_energy_eV_per_atom": -0.837, "energy_above_hull_meV_per_atom": 9, "cohesive_energy_eV_per_atom": 5.74, "band_gap_eV": 0.0, "states_at_fermi_level_per_eV_per_atom": 0.53, "unenhanced_sommerfeld_coefficient_mJ_per_K2_per_mol_of_atoms": 1.24, "density_g_per_cm3": 12.83, "volume_Å3_per_atom": 14.02, "magnetic_order": "ferromagnetic", "kind_of_order_is_decided_in_this_method": true, "net_moment_μB_per_formula_unit": 0.25, "formation_energy_with_spin_orbit_eV_per_atom": -0.822, "band_gap_with_spin_orbit_eV": 0.0, "states_at_fermi_level_with_spin_orbit_per_eV_per_atom": 0.63, "dimensions_of_bonding": 3, "is_polar": false, "nearest_neighbours_Å": {"Rh–Al": 2.52, "Pt–Al": 2.54}, "neighbours": {"Rh": "5 Al (2 at 2.52, 1 at 2.62 and 2 at 2.86 Å), 2 Rh at 2.71 Å and 6 Pt at 2.80 to 2.98 Å", "Pt": "5 Al at 2.54 to 2.76 Å, 6 Rh at 2.80 to 2.98 Å and 2 Pt at 2.91 Å", "Al": "5 Rh (2 at 2.52, 1 at 2.62 and 2 at 2.86 Å) and 5 Pt at 2.54 to 2.76 Å"}, "shortest_distances_of_other_pairs_Å": {"Al–Al": 3.24}, "lowest_mixture_of_other_formulas": [{"formula": "Pt3Al", "space_group": "P4/mbm", "share_of_atoms": 0.444, "formation_energy_eV_per_atom": -0.736, "structure_is_from": "the Materials Project"}, {"formula": "RhAl", "space_group": "Pm-3m", "share_of_atoms": 0.444, "formation_energy_eV_per_atom": -1.167, "structure_is_from": "the Materials Project"}, {"formula": "Rh", "share_of_atoms": 0.111}], "energy_above_that_mixture_meV_per_atom": 9}, "notes_on_the_results": {"notes": ["The relaxed crystal is itself among the listed phases, one built by analogy with a form of LaPtAl.", "DFT often gives a metal weak moments that the real one lacks, so this one's may not be real.", "Spin–orbit coupling takes its largest spin moment from 0.22 to 0.15 μB."]}, "run_times": {"relaxation_and_ground_state": ["The learned potential PET-MAD, first guess at the structure, which DFT may not use (12 atoms): 10 s on 4 vCPUs (Intel Xeon).", "Our DFT code, r²SCAN single point, 7 runs (12 atoms): from 11 s (210 k-points, light settings) to 58 s (210 k-points, spin-polarised, light settings) on 4 vCPUs (AMD EPYC), summing to 3.4 min.", "Our DFT code, r²SCAN single point, 11 runs: from 10 s (12 atoms, 256 k-points, spin-polarised, light settings) to 74 s (24 atoms, 128 k-points, spin-polarised, light settings) on 16 vCPUs (AMD EPYC), summing to 5.0 min.", "Our DFT code, r²SCAN relaxation, 2 runs (12 atoms): 16 s (540 k-points, 4 steps) and 21 s (240 k-points, spin-polarised, 5 steps) on 16 vCPUs (AMD EPYC).", "Our DFT code, r²SCAN single point with band energies (12 atoms, 540 k-points, bands at 240 k-points, spin-polarised): 27 s on 16 vCPUs (AMD EPYC).", "Our DFT code, r²SCAN single point with density of states (12 atoms, 108 k-points, 864-point k-mesh for the density of states, spin-polarised): 20 s on 16 vCPUs (AMD EPYC).", "Our DFT code, r²SCAN+SOC single point with density of states (12 atoms, 108 k-points, 864-point k-mesh for the density of states): 52 s on 16 vCPUs (AMD EPYC).", "Together these used 2.2 vCPU-hours."]}}